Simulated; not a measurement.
{"formula": "CaSb3", "space_group": "P-1", "property": "Mössbauer parameters", "of": {"nucleus": "121Sb"}, "method": {"name": "r²SCAN+rVV10", "program": "dft", "known_error": "In our tests its isomer shifts missed 16 measured ones by 0.5 mm/s on average, and its quadrupole couplings missed 83 measured ones of various elements, three of them Sb's, by 10% in the median."}, "notes": ["The parameters are for atoms at rest. Velocities are for the γ ray of 37.13 keV. The coupling is eQVzz, for the ground level's tabulated quadrupole moment Q of −543 mb (Stone, IAEA, INDC(NDS)-0833, 2021). A site's number counts its element's sites in the structure's order.", "The isomer shift is against InSb, from the density at the nucleus by a straight line that is fitted to the measured shifts of 16 sites. In our tests that line put InSb itself at +0.47 mm/s, and not at zero. How well it ranks similar crystals hasn't been tested.", "Spin–orbit coupling is left out, which can move the gradients at and beside Sb. In our tests it moved some heavy elements' by next to nothing, and Bi's in Bi₂Se₃ by over half."], "caution": "The crystal's structure or ground state is in some doubt; see the notes after the results.", "values": {"sites": {"Sb1": {"isomer_shift_mm_per_s": -1.17, "quadrupole_coupling_mm_per_s": 17.96, "Vzz_1e21_V_per_m2": -41.0, "asymmetry": 0.39, "Vzz_axis": "at 90° to its shortest bond (to Sb)"}, "Sb2": {"isomer_shift_mm_per_s": -1.63, "quadrupole_coupling_mm_per_s": 7.74, "Vzz_1e21_V_per_m2": -17.6, "asymmetry": 0.12, "Vzz_axis": "at 56° to its shortest bond (to Sb)"}, "Sb3": {"isomer_shift_mm_per_s": -0.88, "quadrupole_coupling_mm_per_s": 17.94, "Vzz_1e21_V_per_m2": -40.9, "asymmetry": 0.42, "Vzz_axis": "at 90° to its shortest bond (to Sb)"}}, "mean_isomer_shift_mm_per_s": -1.23}, "structure": {"cell": {"a": 6.346, "b": 6.401, "c": 6.418, "alpha": 81.65, "beta": 70.11, "gamma": 77.24}, "sites": [["Ca", "2i", 0.1638, 0.1987, 0.0858], ["Sb", "2i", 0.2582, 0.0779, 0.5622], ["Sb", "2i", 0.264, 0.5262, 0.5307], ["Sb", "2i", 0.3067, 0.6666, 0.0788]], "relaxed_in": "r²SCAN+rVV10", "starting_structure": "a calculated one, made by putting other elements into a structure from the Materials Project or the Crystallography Open Database and relaxing it with the learned potential PET-OMat"}, "ground_state": {"method": "r²SCAN+rVV10", "program": "dft", "energy_above_hull_meV_per_atom": 15, "magnetic_order": "none"}, "notes_on_the_results": {"notes": ["By Löwdin's projections, Sb1's valence shell holds 1.72 s and 3.53 p electrons, of which the p orbital along the axis of Vzz holds 1.51 electrons, and the two across it 1.01 each on average; Sb2's valence shell holds 1.71 s and 3.23 p electrons, of which the p orbital along the axis of Vzz holds 1.23 electrons, and the two across it 1.00 each on average; Sb3's valence shell holds 1.69 s and 3.57 p electrons, of which the p orbital along the axis of Vzz holds 1.53 electrons, and the two across it 1.02 each on average. These counts move charge from anions to cations, so they compare only between sites with like neighbours, and to about 0.03 electron. In our tests such counts followed large changes of a gradient, but not always those of about 10%. In a few test crystals an s electron was worth about −19 mm/s of shift, and a p electron +1.", "The remaining notes are on the crystal's structure and ground state.", "Learned potentials relaxed some other structures of this formula and put them higher, and DFT didn't calculate them, so one may still be lower.", "The ground state's bands, in r²SCAN+rVV10, touch or overlap only slightly, and that functional can close a real gap."]}, "run_times": {"this_property": ["r²SCAN+rVV10 single point with electric field gradients, 2 runs (8 atoms): 38 s (840 k-points) and 60 s (1,848 k-points) on 16 vCPUs (Intel Xeon).", "r²SCAN+rVV10 single point (8 atoms, 420 k-points): 31 s on 16 vCPUs (Intel Xeon).", "Together these used 34 vCPU-minutes."]}}